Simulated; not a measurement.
{"formula": "Ti3TaZn", "space_group": "C2/m", "property": "relaxed structure and formation energy", "method": {"name": "r²SCAN", "program": "dft", "known_error": "On alloys and other crystals with few anions or none in our tests, it missed measured formation enthalpies by 0.05 eV per atom and volumes by 1.5% on average. Its competing phases and elements may have used any of our builds. Put on one zero, their energies agreed within 0.13 meV per atom in nine of ten, but about one magnetic run in fifty ended in another state."}, "notes": ["The values with spin–orbit coupling rest on a further run, with no atom moved and the spins started along c. All the others leave it out.", "The hull is built from a list of measured and predicted phases of these elements, in the same method. Most of those were relaxed by a learned potential and then loosely by DFT, which in a few left the potential's cell as it was.", "In our tests the cohesive energies of 22 transition metals missed by 0.4 eV per atom on average, and a compound carries its elements' errors in proportion.", "The states at the Fermi level are averaged over about 0.1 eV.", "A label such as Ti1 counts that element's sites, in the structure's order.", "The formation energy is relative to ω-Ti (lower in r²SCAN than its usual form), bcc Ta and hcp Zn.", "Our list of phases has no other structure of this formula, so none was compared.", "r²SCAN can give a metal moments that are too large, or that the real one lacks, and can choose the wrong order."], "values": {"formation_energy_eV_per_atom": -0.043, "energy_above_hull_meV_per_atom": 67, "cohesive_energy_eV_per_atom": 4.74, "band_gap_eV": 0.0, "states_at_fermi_level_per_eV_per_atom": 0.87, "unenhanced_sommerfeld_coefficient_mJ_per_K2_per_mol_of_atoms": 2.05, "density_g_per_cm3": 7.69, "volume_Å3_per_atom": 16.85, "magnetic_order": "antiferromagnetic", "kind_of_order_is_decided_in_this_method": true, "net_moment_μB_per_formula_unit": 0.0, "formation_energy_with_spin_orbit_eV_per_atom": -0.045, "band_gap_with_spin_orbit_eV": 0.0, "states_at_fermi_level_with_spin_orbit_per_eV_per_atom": 0.89, "dimensions_of_bonding": 3, "is_polar": false, "nearest_neighbours_Å": {"Zn–Zn": 2.56, "Ti–Zn": 2.68, "Ti–Ta": 2.75}, "neighbours": {"Ti1": "2 Zn at 2.68 and 3.04 Å, 5 Ta (2 at 2.79, 1 at 2.86 and 2 at 3.30 Å) and 7 Ti (4 at 2.81 to 2.84 and 3 at 3.19 to 3.31 Å)", "Ti2": "3 Zn (2 at 2.79 and 1 at 2.83 Å), 3 Ta (1 at 2.81 and 2 at 2.83 Å) and 8 Ti at 2.83 to 3.31 Å", "Ti3": "3 Zn (2 at 2.73 and 1 at 2.81 Å), 2 Ta at 2.75 and 3.19 Å and 7 Ti at 2.84 to 3.19 Å", "Ta": "10 Ti at 2.75 to 3.30 Å, 3 Ta (1 at 2.82 and 2 at 3.29 Å) and 1 Zn at 3.17 Å", "Zn": "1 Zn at 2.56 Å, 8 Ti at 2.68 to 3.04 Å and 1 Ta at 3.17 Å"}, "lowest_mixture_of_other_formulas": [{"formula": "Ti2Zn", "space_group": "I4/mmm", "share_of_atoms": 0.6, "formation_energy_eV_per_atom": -0.18, "structure_is_from": "the Materials Project"}, {"formula": "Ta", "space_group": "P-42_1m", "share_of_atoms": 0.2, "formation_energy_eV_per_atom": -0.01, "lies_below_the_elements_reference": true, "structure_is_from": "the Materials Project"}, {"formula": "Ti", "share_of_atoms": 0.2}], "energy_above_that_mixture_meV_per_atom": 67}, "structure": {"cell": {"a": 9.922, "b": 4.636, "c": 7.702, "beta": 107.99}, "sites": [["Ti", "4i", 0.048, 0, 0.3468], ["Ti", "4i", 0.2518, 0, 0.758], ["Ti", "4i", 0.4328, 0, 0.1428], ["Ta", "4i", 0.3509, 0, 0.4531], ["Zn", "4i", 0.1358, 0, 0.0507]], "relaxed_in": "r²SCAN", "before_relaxation": {"source": "a calculated one from the Alexandria database", "space_group": "C2/m", "cell": {"a": 9.847, "b": 4.659, "c": 7.703, "beta": 108.14}, "sites": [["Ti", "4i", 0.0512, 0, 0.3517], ["Ti", "4i", 0.2516, 0, 0.7562], ["Ti", "4i", 0.4371, 0, 0.1453], ["Ta", "4i", 0.354, 0, 0.456], ["Zn", "4i", 0.137, 0, 0.0509]]}}, "notes_on_the_results": {"notes": ["DFT reaches this structure both by itself and after a learned potential has taken the relaxation's first steps. No distortion of lower symmetry was looked for, except any that an order of spins or orbitals brings, so the crystal may be unstable against one."]}, "run_times": {"relaxation_and_ground_state": ["The learned potential PET-MAD, first guess at the structure, which DFT may not use (10 atoms): 14 s on 4 vCPUs (AMD EPYC).", "r²SCAN single point, 2 runs (10 atoms, spin-polarised): 2.9 min (64 k-points) and 4.1 min (60 k-points) on 4 vCPUs (Intel Xeon).", "r²SCAN single point, 5 runs (spin-polarised, light settings): from 45 s (10 atoms, 200 k-points) to 73 s (20 atoms, 120 k-points) on 16 vCPUs (AMD EPYC), summing to 4.8 min.", "r²SCAN relaxation, 6 runs (spin-polarised): from 10 s (10 atoms, 98 k-points, 5 steps) to 56 s (20 atoms, 120 k-points, 6 steps) on 16 vCPUs, summing to 2.8 min.", "r²SCAN single point (10 atoms, 200 k-points, light settings): 16 s on 4 vCPUs (Intel Xeon).", "r²SCAN single point, 47 runs (spin-polarised): from 7 s (10 atoms, 200 k-points, light settings) to 81 s (20 atoms, 288 k-points) on 16 vCPUs, summing to 17 min.", "r²SCAN single point with band energies (20 atoms, 288 k-points, bands at 232 k-points, spin-polarised): 75 s on 16 vCPUs (AMD EPYC).", "r²SCAN single point with density of states (20 atoms, 98 k-points, 784-point k-mesh for the density of states, spin-polarised): 38 s on 16 vCPUs (AMD EPYC).", "r²SCAN+SOC single point with density of states (20 atoms, 98 k-points, 784-point k-mesh for the density of states): 3.2 min on 16 vCPUs (AMD EPYC).", "Together these used 8.5 vCPU-hours."]}}